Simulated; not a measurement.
{"formula": "Mg5MnS6", "space_group": "C2/m", "property": "magnetic ground state among collinear orders", "method": {"name": "r²SCAN", "program": "dft", "known_error": "On insulators without a U in our tests, it told rightly whether a magnet has a net moment or is an antiferromagnet in 124 of 135, missed measured ordered moments by 0.4 μB on average, and gave an order to 9 of 22 that really have none. Its competing phases and elements may have used one too. Put on one zero, their energies agreed within 0.13 meV per atom in nine of ten, but about one magnetic run in fifty ended in another state."}, "notes": ["The moments are spins alone, and a site's is that within a sphere whose radius is about 0.4 of its atom's shortest bond."], "caution": "Some of these results are doubtful; see the notes after them.", "values": {"magnetic_order": "antiferromagnetic", "kind_of_order_is_decided_in_this_method": true, "net_moment_μB_per_formula_unit": 0.0, "site_moments_μB": {"Mn": [4.39, -4.39]}, "list_of_orders": [{"order": "the ground state's order (spins opposed in half of the Mn–Mn pairs at 6.37 Å and all at 7.36 Å)", "energy_meV_per_magnetic_atom": -5.5}, {"order": "spins opposed in 3/4 of the Mn–Mn pairs at 6.37 Å and all at 7.36 Å", "energy_meV_per_magnetic_atom": -5.2}, {"order": "spins opposed in 1/4 of the Mn–Mn pairs at 6.37 Å and all at 7.36 Å", "energy_meV_per_magnetic_atom": -4.6}, {"order": "spins opposed in 3/4 of the Mn–Mn pairs at 6.37 Å and none at 7.36 Å", "energy_meV_per_magnetic_atom": -3.7}, {"order": "parallel spins", "energy_meV_per_magnetic_atom": 0}]}, "structure": {"cell": {"a": 6.372, "b": 11.037, "c": 6.371, "beta": 109.47}, "sites": [["Mg", "2a", 0, 0, 0], ["Mg", "4g", 0, 0.3338, 0], ["Mg", "4h", 0, 0.1668, 0.5], ["Mn", "2d", 0, 0.5, 0.5], ["S", "4i", 0.2499, 0, 0.7498], ["S", "8j", 0.25, 0.3333, 0.7499]], "relaxed_in": "r²SCAN", "starting_structure": "a calculated one from the Alexandria database"}, "ground_state": {"method": "r²SCAN", "program": "dft", "energy_above_hull_meV_per_atom": 13}, "notes_on_the_results": {"notes": ["By their coarse meshes of k-points, the list's energies can be several meV off.", "Spins are opposed in half of the Mn–Mn pairs at 6.37 Å and in all at 7.36 Å. The spins form alternating (110) layers, 5.3 Å apart. With its spins parallel, the net moment is 5.00 μB per formula unit, which counts the spin outside the spheres too.", "This is the lowest state found from six collinear starts. The list's distances and energies, per Mn, are from rougher runs with fewer k-points, on the structure relaxed from parallel spins. With the full k-points, and relaxed only where that promised a gain, this state lies 5.1 meV per Mn below parallel spins. Relaxing this order promised next to no gain, so its structure is the one to which the parallel start relaxed. The list leaves out further states, from −3.1 up.", "Without a U, the gap in r²SCAN of a compound with moments on an open d shell can be several times too narrow."]}}